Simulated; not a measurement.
{"formula": "Ta3NbMn2", "space_group": "P4/mmm", "property": "relaxed structure and formation energy", "method": {"name": "r²SCAN", "program": "dft", "known_error": "On alloys and other crystals with few anions or none in our tests, it missed measured formation enthalpies by 0.05 eV per atom and volumes by 1.5% on average. Its competing phases and elements may have used any of our builds. Put on one zero, their energies agreed within 0.13 meV per atom in nine of ten, but about one magnetic run in fifty ended in another state."}, "notes": ["A learned potential took the relaxation's first steps, and DFT finished it. No distortion of lower symmetry was looked for, except any that an order of spins or orbitals brings, so the crystal may be unstable against one.", "The values with spin–orbit coupling rest on a further run, with no atom moved. All the others leave it out.", "The hull is built from a list of measured and predicted phases of these elements, in the same method. Most of those were relaxed by a learned potential and then loosely by DFT, which in a few left the potential's cell as it was.", "In our tests the cohesive energies of 22 transition metals missed by 0.4 eV per atom on average, and a compound carries its elements' errors in proportion.", "The states at the Fermi level are averaged over about 0.1 eV.", "A label such as Ta1 counts that element's sites, in the structure's order.", "The formation energy is relative to bcc Ta, bcc Nb and antiferromagnetic δ-Mn (lower in r²SCAN than its usual form).", "Our list of phases has no other structure of this formula, so none was compared."], "structure": {"cell": {"a": 3.096, "c": 9.683}, "sites": [["Ta", "1a", 0, 0, 0], ["Ta", "2g", 0, 0, 0.3118], ["Nb", "1d", 0.5, 0.5, 0.5], ["Mn", "2h", 0.5, 0.5, 0.1564]], "relaxed_in": "r²SCAN", "before_relaxation": {"source": "a calculated one from the Alexandria database", "space_group": "P4/mmm", "cell": {"a": 3.118, "c": 9.698}, "sites": [["Ta", "1a", 0, 0, 0], ["Ta", "2g", 0, 0, 0.3131], ["Nb", "1d", 0.5, 0.5, 0.5], ["Mn", "2h", 0.5, 0.5, 0.1567]]}}, "values": {"formation_energy_eV_per_atom": -0.037, "energy_above_hull_meV_per_atom": 52, "cohesive_energy_eV_per_atom": 6.16, "band_gap_eV": 0.0, "states_at_fermi_level_per_eV_per_atom": 0.46, "unenhanced_sommerfeld_coefficient_mJ_per_K2_per_mol_of_atoms": 1.09, "density_g_per_cm3": 13.34, "volume_Å3_per_atom": 15.47, "magnetic_order": "none", "formation_energy_with_spin_orbit_eV_per_atom": -0.047, "band_gap_with_spin_orbit_eV": 0.0, "states_at_fermi_level_with_spin_orbit_per_eV_per_atom": 0.48, "dimensions_of_bonding": 3, "is_polar": false, "nearest_neighbours_Å": {"Ta–Mn": 2.66, "Ta–Nb": 2.85}, "neighbours": {"Ta1": "8 Mn at 2.66 Å and 6 Ta (2 at 3.02 and 4 at 3.10 Å)", "Ta2": "4 Mn at 2.66 Å, 4 Nb at 2.85 Å and 6 Ta (1 at 3.02, 4 at 3.10 and 1 at 3.64 Å)", "Nb": "8 Ta at 2.85 Å, 4 Nb at 3.10 Å and 2 Mn at 3.33 Å", "Mn": "8 Ta at 2.66 Å, 5 Mn (1 at 3.03 and 4 at 3.10 Å) and 1 Nb at 3.33 Å"}, "lowest_mixture_of_other_formulas": [{"formula": "TaMn", "space_group": "Pm-3m", "share_of_atoms": 0.667, "formation_energy_eV_per_atom": -0.131, "structure_is_by_analogy": true}, {"formula": "Ta2Nb3", "space_group": "C2/m", "share_of_atoms": 0.278, "formation_energy_eV_per_atom": -0.005, "structure_is_by_analogy": true}, {"formula": "Ta", "space_group": "P-42_1m", "share_of_atoms": 0.056, "formation_energy_eV_per_atom": -0.01, "lies_below_the_elements_reference": true, "structure_is_from": "the Materials Project"}], "energy_above_that_mixture_meV_per_atom": 52}, "notes_on_the_results": {"notes": ["No lower state came from starting with parallel or opposed spins."]}, "run_times": {"relaxation_and_ground_state": ["The learned potential PET-OMat, first guess at the structure, which DFT may not use (6 atoms): 12 s on 4 vCPUs (AMD EPYC).", "r²SCAN single point, 28 runs: from 7 s (6 atoms, 400 k-points, light settings) to 35 s (12 atoms, 144 k-points, spin-polarised, light settings) on 4 vCPUs (AMD EPYC), summing to 8.7 min.", "r²SCAN relaxation (6 atoms, 392 k-points, 5 steps): 16 s on 4 vCPUs (AMD EPYC).", "r²SCAN relaxation, 6 runs (spin-polarised): from 9 s (6 atoms, 384 k-points, 8 steps) to 32 s (12 atoms, 196 k-points, 9 steps) on 16 vCPUs (AMD EPYC), summing to 1.7 min.", "r²SCAN single point (6 atoms, 288 k-points, spin-polarised, light settings): 28 s on 4 vCPUs (AMD EPYC).", "r²SCAN single point with band energies (6 atoms, 486 k-points, bands at 234 k-points): 19 s on 4 vCPUs (AMD EPYC).", "r²SCAN single point with density of states (6 atoms, 200 k-points, 1,600-point k-mesh for the density of states): 5 s on 4 vCPUs (AMD EPYC).", "r²SCAN+SOC single point with density of states (6 atoms, 200 k-points, 1,600-point k-mesh for the density of states): 14 s on 16 vCPUs (AMD EPYC).", "Together these used 71 vCPU-minutes."]}}